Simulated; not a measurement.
{"formula": "Rb2ThCl6", "space_group": "P2_1/c", "property": "relaxed structure and formation energy", "method": {"name": "r²SCAN+rVV10", "program": "our DFT code"}, "notes": ["The values with spin–orbit coupling rest on a further run, with no atom moved. All the others leave it out. In our tests on ThN and ThTe, the coupling raised the formation energy by 0.01 eV per atom in our DFT code, but by 0.06 and 0.03 in VASP.", "The hull is built from a list of measured and predicted phases of these elements, in the same method. Most of those were relaxed by a learned potential and then loosely by DFT, which in a few left the potential's cell as it was.", "In our tests the cohesive energies of Th to Cm missed by up to 1 eV per atom.", "A label such as Cl1 counts that element's sites, in the structure's order.", "The formation energy is relative to bcc Rb, fcc Th and Cl₂ molecules.", "Thorium has no stable isotope, so this crystal is radioactive.", "The gap of a halide in r²SCAN+rVV10 is typically 25 to 35% too narrow, by our tests."], "caution": "Some of these results are doubtful; see the notes after them.", "structure": {"cell": {"a": 7.135, "b": 8.215, "c": 12.178, "beta": 122.85}, "sites": [["Rb", "4e", 0.2776, 0.0812, 0.7392], ["Th", "2a", 0, 0, 0], ["Cl", "4e", 0.1705, 0.025, 0.2567], ["Cl", "4e", 0.2211, 0.7182, 0.0416], ["Cl", "4e", 0.3521, 0.1718, 0.0387]], "relaxed_in": "r²SCAN+rVV10", "before_relaxation": {"source": "a calculated one from the Alexandria database", "space_group": "P2_1/c", "cell": {"a": 7.861, "b": 8.507, "c": 12.668, "beta": 120.88}, "sites": [["Rb", "4e", 0.3081, 0.0843, 0.762], ["Th", "2a", 0, 0, 0], ["Cl", "4e", 0.0823, 0.0644, 0.2294], ["Cl", "4e", 0.2283, 0.7396, 0.081], ["Cl", "4e", 0.3247, 0.1662, 0.0466]]}}, "values": {"formation_energy_eV_per_atom": -2.482, "energy_above_hull_meV_per_atom": 54, "cohesive_energy_eV_per_atom": 4.25, "band_gap_eV": 5.36, "gap_is_direct": false, "least_direct_gap_eV": 5.38, "density_g_per_cm3": 3.41, "volume_Å3_per_atom": 33.32, "magnetic_order": "none", "formation_energy_with_spin_orbit_eV_per_atom": -2.482, "band_gap_with_spin_orbit_eV": 5.3, "least_direct_gap_with_spin_orbit_eV": 5.31, "dimensions_of_bonding": 3, "is_polar": false, "nearest_neighbours_Å": {"Th–Cl": 2.68, "Rb–Cl": 3.3}, "neighbours": {"Rb": "9 Cl (8 at 3.30 to 3.52 and 1 at 4.01 Å)", "Th": "6 Cl (2 at 2.68 and 4 at 2.69 Å) [ThCl₆ octahedron]", "Cl1": "1 Th at 2.68 Å and 3 Rb (1 at 3.34, 1 at 3.36 and 1 at 4.01 Å)", "Cl2": "1 Th at 2.69 Å and 3 Rb (1 at 3.31, 1 at 3.50 and 1 at 3.52 Å)", "Cl3": "1 Th at 2.69 Å and 3 Rb (1 at 3.30, 1 at 3.43 and 1 at 3.47 Å)"}, "lowest_mixture_of_other_formulas": [{"formula": "ThCl4", "space_group": "I4_1/a", "share_of_atoms": 0.556, "formation_energy_eV_per_atom": -2.589, "structure_is_from": "the Materials Project"}, {"formula": "RbCl", "space_group": "Pm-3m", "share_of_atoms": 0.444, "formation_energy_eV_per_atom": -2.282, "structure_is_from": "the Materials Project"}], "energy_above_that_mixture_meV_per_atom": -30}, "notes_on_the_results": {"notes": ["DFT reaches this structure both by itself and after a learned potential has taken the relaxation's first steps. No distortion of lower symmetry was looked for, except any that an order of spins or orbitals brings, so the crystal may be unstable against one.", "The crystal's relaxation moved far from the starting structure.", "The crystal lies 54 meV per atom above another structure of this formula, one built by analogy with a form of In₂ThBr₆, in space group C2/c. That structure has a formation energy of −2.536 eV per atom and 28.5 Å³ per atom, and is listed with 18 atoms in its primitive cell. On its own mesh of k-points, that structure's gap is 4.3 eV in r²SCAN+rVV10.", "The RbCl in the mixture lies 5 meV per atom below its usual form, which is in space group Fm-3m (COD 9009736).", "No moments survive from a start with parallel spins.", "The band gap is indirect, from a point near k = (0.21, 0.38, −0.38) to Γ. The least direct gap lies at a point near k = (0, 0.25, 0). Here k is in the reciprocal axes of the conventional cell."], "on_the_method": {"known_error": "On compounds with a large volume per atom in our tests, it missed measured formation enthalpies by 0.06 eV per atom and volumes by 1.7% on average. Its competing phases and elements may have used any of our builds. Put on one zero, their energies agreed within 0.13 meV per atom in nine of ten, but about one magnetic run in fifty ended in another state."}}, "run_times": {"relaxation_and_ground_state": ["The learned potential PET-MAD, first guess at the structure, which DFT may not use (18 atoms): 14 s on 4 vCPUs (AMD EPYC).", "Our DFT code, r²SCAN+rVV10 single point, 3 runs (18 atoms): from 10 s (72 k-points) to 23 s (12 k-points, spin-polarised) on 16 vCPUs, summing to 44 s.", "Our DFT code, r²SCAN+rVV10 single point (18 atoms, 12 k-points): 20 s on 4 vCPUs (Intel Xeon).", "Our DFT code, r²SCAN+rVV10 relaxation, 3 runs (18 atoms): from 7 s (12 k-points, 2 steps) to 39 s (18 k-points, 10 steps) on 16 vCPUs (Intel Xeon), summing to 62 s.", "Our DFT code, r²SCAN+rVV10 single point with band energies, 2 runs (18 atoms, 24 k-points): 21 s (bands at 54 k-points) and 21 s (bands at 29 k-points) on 16 vCPUs (Intel Xeon).", "Our DFT code, r²SCAN+rVV10+SOC single point with band energies (18 atoms, 12 k-points, bands at 16 k-points): 29 s on 16 vCPUs (Intel Xeon).", "Together these used 49 vCPU-minutes."]}}